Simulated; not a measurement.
{"property": "capture of carriers at a defect's level", "host": "silicon", "formula": "Si", "space_group": "Fd-3m", "defect": "C on a site of Si next to an interstitial F", "symbol": "C_Si–F_i", "level": "(0/-1)", "method": "Every value is calculated by DFT, and not measured, in our plane-wave PAW DFT code. Each is under its method's name: the screened hybrid HSE06; DD-r²SCAN, which is r²SCAN with a share of 1/ε∞ = 0.089 of unscreened exact exchange; the middle-range hybrid HISS; or plain r²SCAN, whose gap is too narrow. The cell has 216 sites, on r²SCAN's lattice, with a shifted 2×2×2 k-mesh and smooth cutoffs centred on 510 eV (HSE06 and HISS) and 570 eV (DD-r²SCAN and r²SCAN). Each charge's start came from a search of many sites, shapes and spins in r²SCAN and HSE06, on an earlier build. HSE06 relaxed those starts. To find two states that a downhill path joins, one charge's structure is then given the other charge and relaxed. Each method relaxed both states at those spins, and followed each along the line through the minima, with closed shells kept unpolarised. Lower electronic states were searched for at both minima's structures, and not at the other points. The points take a looser SCF tolerance than the default, which moved a test's energy by under 0.2 meV. Where the carrier leaves its orbital on the defect, the difference of the two curves is extended as a straight line. Levels have Kumagai and Oba's correction (Phys. Rev. B 89, 195205), and count from that method's own band edges. Cross-sections follow Alkauskas, Yan and Van de Walle (Phys. Rev. B 90, 075202), on each method's anharmonic curves. All take HSE06's electron–phonon coupling with the bands within 26 meV of the edge, uncorrected for the cell's charge, and a point charge's Sommerfeld factor at HSE06's harmonic mean mass. That analysis is by our own code. There is no spin–orbit coupling, dispersion term, vibrational entropy or narrowing of the gap by vibrations.", "lab_check": {"result": "This kind missed most of the marks that were set before it was compared with measurements. Only its levels passed. The figures are HSE06's, mostly for Si, Ge and GaN, and no gate oxide or silicon nitride was checked.", "levels": "Passed in HSE06 and DD-r²SCAN, and missed in the other two. 55 of 57 were found, and missed by 0.13 eV on average (10% of the gap), and by up to 0.67. DD-r²SCAN's missed by 0.13, HISS's by 0.18 and r²SCAN's by 0.28. Differences within a host missed by 0.14 eV, which is 90% of their mean size, though those over 0.2 eV had the right sign in 93% of pairs. The only three in oxides (Ga₂O₃ and ZnO) were all about 0.4 eV too shallow (34 to 71% of their depth). HSE06's gaps of GaN and AlN are 8% too narrow, and the other hybrids' 5 to 16% too wide. Oxides' gaps may be further off.", "relaxation_energies": "Missed. 20 were too large by 0.17 eV on average (53% of the measured mean), as an offset and not a factor, and the other hybrids' were larger still. In GaN about 0.07 eV of that comes from how the measured ones are defined. Changes within a host were good to 28%, and those over 0.1 eV had the right sign in 96% of pairs. Ten phonon energies were 37% too low, largely as they leave out the ions beyond the cell.", "light": "Missed. All 16 energies were too low, by 0.45 eV on average (17%; DD-r²SCAN's missed by 12% and HISS's by 11%) and by up to 1.3 in ZnO, though changes over 0.2 eV within a host all had the right sign. Ten widths in GaN were within 11% on average, but their order was unreliable.", "cross_sections": "Missed badly. 30 of 44 got a value. The 16 that release under three times their relaxation energy were off by a median factor of 10, and by up to 10⁵. The other 14 were off by a median factor of about 6,000, and by up to 10¹⁰ or more, nearly all too low, as were all 7 at attractive centres.", "barriers": "Missed. The cross-sections' own had a value for only 11, which missed by 0.02 eV on average, or as much as their size. Of the 16 classical barriers on the curves, 8 were under 0.1 eV, and the rest were 0.12 to 2.3 eV. So a high barrier or a small cross-section here doesn't show that the real capture is slow."}, "known_error": "A random sample, of 69 levels of 25 defects, was repeated in HSE06 in a cell about twice as large, at one k-point. In gaps over 2 eV the levels moved by 0.3% of the gap on average, the relaxation energies by 1.5% of their mean and the barriers by 5% of theirs. In narrower gaps those were 1.3%, 7% and 27%, the last mostly in a few cases. Cross-sections typically moved under twofold, but at worst by over 10⁵ (in Ge). By the later, fuller set of those repeats, about one in nine distances between the minima, and one in seven Huang–Rhys factors, moved by 10% or more. Searching 26 crossings in all coordinates changed their barriers by about 20% of their mean, and lowered 5 by over 0.1 eV. In a small cell, VASP's HSE06 repeated 172 sums of the two relaxation energies to 0.3% of their mean in the wider gaps, and to 0.5% in the narrower. In one more it ended in another electronic state, and was 55% higher. A barrier that rests on an extended curve is rough. Searching 61 defects again, with three times the random moves, found a lower state at 7 of their 183 stable charges (4%).", "definitions": "Q is the mass-weighted distance along the straight line from the higher charge's minimum (x = 0) to the lower's (x = 1). A charge's relaxation energy is its energy at the other's structure above its own minimum. Its phonon energy is from the cell's curvature along Q about that minimum, and its Huang–Rhys factor counts the phonons in its relaxation. A barrier on the curves is the least classical energy at which the two states meet, with the carrier at its band's edge. Tunnelling or a crossing off the line can make a real activation energy far lower, and a repulsive centre's field adds to it. Marcus's is (released − λ)²/4λ, for the mean relaxation energy λ, where the two are within twofold. A capture is inverted if it releases more than the final charge's relaxation energy. Light's energies are vertical ones, between the level and that band's edge. They're given where they lie in the gap and both charges keep the carrier on the defect, and don't show that it glows. A width is at half height, for a Gaussian. It takes one vibration along the line for all those in the cell, and so is narrower than they would give wherever soft and stiff ones both take part. A cross-section is for direct capture by many phonons alone, into one final structure, and is the coefficient over √(3kT/m), with the density-of-states mass. It leaves out capture through excited or hydrogen-like states, other vibrations, Auger capture and light, so a real one can be far larger. The carrier is taken to be in its band, though many oxides trap holes by themselves. A host's atom between the sites, with an empty site beside it, has sometimes just swung aside by about 1 Å, with its bonds whole. A small v is a vacancy.", "notes_with_values_in_HSE06_unless_they_name_another_method": ["Some of these results are doubtful; see the notes after them."], "band_gap_eV": {"HSE06": 1.14, "DD-r²SCAN": 1.15, "HISS": 1.42, "r²SCAN": 0.77}, "level_above_valence_band_eV": {"HSE06": 1.23, "DD-r²SCAN": 1.21, "HISS": 1.55, "r²SCAN": 0.95}, "distance_between_the_minima_u½Å": {"HSE06": 2.03, "DD-r²SCAN": 1.95, "HISS": 2.02, "r²SCAN": 1.88}, "longest_move_of_an_atom_Å": {"HSE06": 0.33, "DD-r²SCAN": 0.31, "HISS": 0.31, "r²SCAN": 0.3}, "states": [{"charge": 0, "net_spin_μB": 1, "structure_in_HSE06": "One F lies between the sites, with 2 Si at 1.73 to 1.86 Å. One C lies on a 4-fold site of Si, with 4 Si at 1.95 to 2.00 Å. Those two atoms are 2.75 Å apart. Of the host's other atoms, these have drawn apart: Si–Si from 2.36 to 3.56 Å.", "relaxation_energy_eV": {"HSE06": 0.24, "DD-r²SCAN": 0.25, "HISS": 0.28, "r²SCAN": 0.2}, "phonon_energy_meV": {"HSE06": 23, "DD-r²SCAN": 24, "HISS": 24, "r²SCAN": 21}, "Huang_Rhys_factor": {"HSE06": 11.0, "DD-r²SCAN": 10.0, "HISS": 12.0, "r²SCAN": 9.5}}, {"charge": -1, "net_spin_μB": 0, "structure_in_HSE06": "One Si lies between the sites, with 1 C at 1.98 Å, 1 F at 2.22 Å and 3 Si at 2.39 to 2.52 Å. One F lies between the sites, with 1 Si at 1.64 Å. One C lies on a 4-fold site of Si, with 4 Si at 1.96 to 2.01 Å. A 4-fold site of Si is empty, 1.16 Å from the Si, 1.16 Å from the F and 2.52 Å from the C.", "relaxation_is_a_rough_one_from_an_extended_curve_in": "HSE06, HISS and r²SCAN", "relaxation_energy_eV": {"HSE06": 0.13, "DD-r²SCAN": 0.11, "HISS": 0.13, "r²SCAN": 0.06}, "phonon_energy_meV": {"HSE06": 25, "DD-r²SCAN": 25, "HISS": 27, "r²SCAN": 21}, "Huang_Rhys_factor": {"HSE06": 5.2, "DD-r²SCAN": 4.3, "HISS": 5.1, "r²SCAN": 2.9}}], "electron_capture": {"reaction": "C_Si–F_i(0) + e⁻ → C_Si–F_i(-1)", "centre": "neutral", "energy_released_eV": {"HSE06": -0.09, "DD-r²SCAN": -0.06, "HISS": -0.13, "r²SCAN": -0.17}, "barrier_on_the_curves_eV": {"HSE06": 0.11, "DD-r²SCAN": 0.09, "HISS": 0.15, "r²SCAN": 0.17}, "Marcus's_barrier_eV": {"HSE06": 0.1}, "absorbed_light_that_frees_the_carrier_eV": {"HSE06": 0.16, "DD-r²SCAN": 0.18, "HISS": 0.15}, "direct_multiphonon_cross_section_at_300_K_cm²": {"HSE06": 2.2e-16, "DD-r²SCAN": 6.2e-16, "HISS": 3.1e-17}, "its_range_among_the_hybrids_in_decades": 1.3, "in_HSE06": {"coupling_eV_per_u½Å": 0.061, "coupling_taken_at": "C_Si–F_i(-1)", "Sommerfeld_factor_at_300_K": 1.0, "coefficient_at_300_K_cm³_per_s": 4.5e-09, "cross_section_cm²": {"150 K": 9.7e-18, "450 K": 5.7e-16}, "its_activation_energy_near_300_K_eV": 0.08}}, "hole_capture": {"reaction": "C_Si–F_i(-1) + h⁺ → C_Si–F_i(0)", "centre": "attractive", "energy_released_eV": {"HSE06": 1.23, "DD-r²SCAN": 1.21, "HISS": 1.55, "r²SCAN": 0.95}, "barrier_rests_on_an_extended_curve_in": "HISS", "barrier_on_the_curves_eV": {"HSE06": "not found, as too few points count", "DD-r²SCAN": "not found, as too few points count", "HISS": "over 2.5", "r²SCAN": "not found, as too few points count"}, "Marcus's_barrier_eV": {"HSE06": 1.45}, "emitted_light_eV": {"HSE06": 0.99, "DD-r²SCAN": 0.96, "HISS": 1.27, "r²SCAN": 0.74}, "its_width_at_0_K_eV": {"HSE06": 0.18, "DD-r²SCAN": 0.18, "HISS": 0.2, "r²SCAN": 0.17}, "doubts_on_the_cross_section": "An attractive centre often captures much faster through its hydrogen-like states.", "direct_multiphonon_cross_section_at_300_K_cm²": {"HISS": "under 1e-24"}, "in_HSE06": {"coupling_eV_per_u½Å": 0.023, "coupling_taken_at": "C_Si–F_i(-1)", "Sommerfeld_factor_at_300_K": 6.9}}, "agreement_between_methods": {"the_level_lies": {"outside the gap": "HSE06, DD-r²SCAN, HISS and r²SCAN"}, "the_electron's_capture_is": {"not inverted": "HSE06, DD-r²SCAN, HISS and r²SCAN"}, "the_hole's_capture_is": {"inverted": "HSE06, DD-r²SCAN, HISS and r²SCAN"}, "range_of_λ_among_the_hybrids_as_percent_of_its_mean": 16}, "atoms_in_HSE06": {"orbital_that_takes_the_carrier": "By Löwdin's projections at x = 0.5 and one k-point, which can make like atoms differ, it has 25% on Si2 (mostly p), and 15% on the half of the atoms that is furthest from the defect.", "bonds_and_near_distances_that_change_most_Å_from_0_to_-1": ["Si2–F1 1.862 → 2.220", "Si3–Si2 2.841 → 2.516", "Si1–F1 1.729 → 1.641", "Si3–Si8 2.391 → 2.433", "Si5–C1 1.997 → 1.958", "Si4–C1 1.997 → 1.958"], "columns": "atom | place at x = 0, in Å from the defect's middle | move to x = 1, in Å | moments at x = 0 and 1, in μB", "nearest_atoms": ["C1 | 0.19 0.96 0.96 | 0.06 0.01 0.01 | 0.04 0.00", "F1 | -0.19 -0.96 -0.96 | -0.11 -0.08 -0.08 | 0.01 0.00", "Si1 | 0.46 -2.09 -2.09 | -0.02 0.01 0.01 | 0.01 0.00", "Si2 | -1.32 0.09 0.09 | -0.16 0.20 0.20 | 0.21 0.00", "Si3 | -1.01 2.08 2.08 | -0.05 -0.04 -0.04 | 0.05 0.00", "Si4 | 1.34 -0.27 2.04 | 0.02 0.01 -0.01 | 0.02 0.00", "Si5 | 1.34 2.04 -0.27 | 0.02 -0.01 0.01 | 0.02 0.00", "Si6 | 1.64 -3.32 -0.51 | 0.00 0.00 -0.01 | 0.00 0.00", "Si7 | 1.64 -0.51 -3.32 | 0.00 -0.01 0.00 | 0.00 0.00", "Si8 | 0.20 3.55 3.55 | -0.02 -0.02 -0.02 | 0.02 0.00"]}, "curves_in_HSE06": {"columns": "x | Q in u½Å | the cell's energy in eV above its own minimum, of C_Si–F_i(0) | of C_Si–F_i(-1). Brackets mark a point that the curve leaves out, as one charge's electrons are changing their state there or before it, and a dash one that wasn't obtained.", "points": ["-1.54 | -3.13 | 2.668 | –", "-1.29 | -2.62 | 1.473 | –", "-1.01 | -2.04 | 0.666 | (0.817)", "-0.76 | -1.54 | 0.294 | (0.433)", "0.00 | 0.00 | 0.000 | (0.114)", "0.25 | 0.51 | 0.016 | 0.084", "0.50 | 1.01 | 0.059 | 0.049", "0.75 | 1.52 | 0.133 | 0.016", "1.00 | 2.03 | 0.242 | 0.000", "1.80 | 3.64 | 0.969 | 0.329", "2.04 | 4.12 | 1.346 | 0.621", "2.45 | 4.95 | (2.251) | 1.434", "2.83 | 5.73 | (3.492) | 2.642"]}, "host_crystal": {"primitive_cell_Å": ["0.0000 2.7221 -2.7221", "-2.7221 -2.7221 0.0000", "0.0000 2.7221 2.7221"], "supercell_matrix": [[-3, -6, -3], [-3, 0, 3], [-3, 0, -3]], "nearest_image_Å": 16.3, "means_over_directions_in_HSE06": {"optical_permittivity": 11.22, "static_permittivity": 11.2}, "masses_of_one_band_and_valley_in_HSE06": {"electron": {"density_of_states": 0.32, "harmonic_mean": 0.26}, "hole": {"density_of_states": 0.57, "harmonic_mean": 0.22}}}, "notes_on_the_results": {"notes_with_values_in_HSE06_unless_they_name_another_method": ["C_Si–F_i(0) is never the lowest charge (a negative U), by at least 0.15 eV: +1 and -1 are equal at 0.87 eV from the valence band's edge.", "This C_Si–F_i(-1) lies 0.51 eV above the lowest that was found at that charge, and so is metastable. The level between the two charges' lowest states is at 0.72 eV from the valence band's edge.", "In HSE06, DD-r²SCAN, HISS and r²SCAN the level lies outside the gap, so one of the two charges would give up its carrier to a band."]}, "run_times": ["HSE06 relaxation and search for lower electronic states in our DFT code, 4 runs (217 atoms): 50 to 111 s each on one H100.", "HSE06 in our DFT code: both charges' relaxations, the points of both curves, and the searches for lower electronic states (217 atoms): 595 s on one H100.", "HSE06 relaxation of the perfect supercell, and band edges in the primitive cell, in our DFT code (216 atoms): 22 s on one H200.", "HSE06 electron–phonon couplings with the band edges in our DFT code (217 atoms): 668 s on one H100.", "DD-r²SCAN in our DFT code: both charges' relaxations, the points of both curves, and the searches for lower electronic states (217 atoms): 1,142 s on one H100.", "DD-r²SCAN relaxation of the perfect supercell, and band edges in the primitive cell, in our DFT code (216 atoms): 26 s on one H200.", "HISS in our DFT code: both charges' relaxations, the points of both curves, and the searches for lower electronic states (217 atoms): 868 s on one H100.", "HISS relaxation of the perfect supercell, and band edges in the primitive cell, in our DFT code (216 atoms): 36 s on one H200.", "r²SCAN in our DFT code: both charges' relaxations, the points of both curves, and the searches for lower electronic states (217 atoms): 5,380 s on 32 vCPUs (AMD EPYC 9755).", "r²SCAN relaxation of the perfect supercell, and band edges in the primitive cell, in our DFT code (216 atoms): 57 s on 32 vCPUs (AMD EPYC)."]}